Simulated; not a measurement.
{"formula": "La3Ir4Sn13", "space_group": "Pm-3n", "property": "Bader charges", "method": {"name": "r²SCAN, with Bader's analysis of the density", "program": "our DFT code", "known_error": "In our tests on over 100 crystals, our DFT code's and VASP's mean charges of an element differed by 0.01 e in the median, and by about 0.3 e at most, in perchlorates, where our DFT code's match a calculation with all the electrons."}, "notes": ["Sites are numbered by element in the order of the structure's list, and are given only where an element's atoms differ by 0.05 e or more.", "A Bader charge is not an oxidation state: in a salt it's usually smaller, and in an alloy it also counts how the atoms share the space.", "Our own script averages the atoms' charges, and gives any maximum of the density on a bond between two like atoms of a non-metal or metalloid to those atoms.", "Electrons between the atoms, as in an electride, count as an atom's unless the density has a maximum there.", "The values leave out spin–orbit coupling."], "structure": {"cell": {"a": 9.819}, "sites": [["La", "6c", 0.25, 0, 0.5], ["Ir", "8e", 0.25, 0.25, 0.25], ["Sn", "2a", 0, 0, 0], ["Sn", "24k", 0, 0.1525, 0.3048]], "relaxed_in": "r²SCAN", "starting_structure": "a calculated one from the Materials Project"}, "values": {"mean_charges_e": {"La": 1.5, "Ir": -1.38, "Sn": 0.08}, "charges_of_unlike_sites_e": {"Sn1": -0.25, "Sn2": 0.11}, "mean_basin_volumes_Å3": {"La": 22.2, "Ir": 23.8, "Sn": 24.0}}, "ground_state": {"method": "r²SCAN", "program": "our DFT code", "energy_above_hull_meV_per_atom": 0, "magnetic_order": "none"}, "run_times": {"this_property": ["Our DFT code, r²SCAN single point with Bader charges (40 atoms, 5×5×5 k-mesh): 46 s on 16 vCPUs (AMD EPYC)."]}}